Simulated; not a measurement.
{"formula": "Ti9Cr4Fe", "space_group": "P6_3/mmc", "property": "magnetic ground state among collinear orders", "method": {"name": "r²SCAN", "program": "dft", "known_error": "On metals of V to Ni other than oxides and halides in our tests, it told rightly whether a magnet has a net moment or is an antiferromagnet in 82 of 96, made strong magnets' net moments 14% too large on average, and gave moments to 13 of 22 that have no magnetic order. Its competing phases and elements may have used any of our builds. Put on one zero, their energies agreed within 0.13 meV per atom in nine of ten, but about one magnetic run in fifty ended in another state."}, "notes": ["The moments are spins alone, and a site's is that within a sphere whose radius is about 0.4 of its atom's shortest bond.", "A label such as Ti1 counts that element's sites, in the structure's order.", "Moments that are too large can reverse the polarisation's sign, as they do in iron.", "r²SCAN puts the magnetic metals Cr, Fe and Co too low in energy beside many of their compounds, so one that has been made can seem unstable, most of all where that element is among its competing phases.", "In our tests r²SCAN made most magnetic metals' net moments too large, a few by over half. A weak moment can be several times too large, and even a large one may not be real."], "caution": "Some of these results are doubtful; see the notes after them.", "structure": {"cell": {"a": 8.165, "c": 7.647}, "sites": [["Ti", "6h", 0.5407, 0.0814, 0.25], ["Ti", "12k", 0.2016, 0.4032, 0.0597], ["Cr", "2a", 0, 0, 0], ["Cr", "6h", 0.8866, 0.7732, 0.25], ["Fe", "2c", "1/3", "2/3", 0.25]], "relaxed_in": "r²SCAN", "starting_structure": "a guess, made by putting other elements into a known structure and scaling its cell"}, "values": {"magnetic_order": "ferrimagnetic", "kind_of_order_is_decided_in_this_method": true, "net_moment_μB_per_formula_unit": 3.06, "magnetisation_T": 0.16, "site_moments_μB": {"Ti1": -0.25, "Ti2": -0.28, "Cr1": -2.13, "Cr2": 2.32, "Fe": 0.98}, "spin_polarisation_at_fermi_level_percent": -38, "list_of_orders": [{"order": "the ground state's order (spins opposed in all of the Cr1–Cr2 pairs at 2.50 Å and all of the Cr2–Ti1 pairs at 2.70 Å)", "energy_meV_per_magnetic_atom": 0}, {"order": "spins opposed in all of the Cr1–Cr2 pairs at 2.50 Å and 2/3 of the Cr2–Ti1 pairs at 2.70 Å (0.4 μB on Fe)", "energy_meV_per_magnetic_atom": 20}, {"order": "spins opposed in 5/6 of the Cr1–Cr2 pairs at 2.50 Å and 5/6 of the Cr2–Ti1 pairs at 2.70 Å (0.8 μB on Fe)", "energy_meV_per_magnetic_atom": 35}]}, "ground_state": {"method": "r²SCAN", "program": "dft", "energy_above_hull_meV_per_atom": 85}, "notes_on_the_results": {"notes": ["By their coarse meshes of k-points, the list's energies can be several meV off.", "The polarisation is averaged over about 0.1 eV, and is negative since it favours the minority spin.", "Spins are opposed in all of the Cr1–Cr2 pairs at 2.50 Å and in none of the Cr2–Cr2 pairs at 2.78 Å.", "This is the lowest state found from 77 collinear starts. The list's distances and energies, per Cr or Fe atom, are from rougher runs with fewer k-points, on the structure relaxed from parallel spins. Some spins of a parallel start turned over by themselves, so there is no relaxed parallel state to compare with. The list leaves out further states, from +65 up."]}}